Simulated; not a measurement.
{"formula": "SrAl2SiO6", "space_group": "C2/c", "property": "spin–orbit splittings at the band edges", "method": {"name": "r²SCAN with spin–orbit coupling", "program": "dft", "known_error": "In our tests on 11 semiconductors with no atom heavier than tellurium, r²SCAN's split-off energies were typically 5% under the measured ones (in Carrier and Wei, arXiv:cond-mat/0403409), while its gaps are usually too narrow, and its spin splittings have had only one test against measurement (Sakano et al., arXiv:1205.3005)."}, "notes": ["The bands, and so the gap, were made self-consistent with spin–orbit coupling, with no atom moved.", "The crystal has an inversion, which with time reversal keeps every level twofold, so no band's spins are split.", "Coordinates of k are in the reciprocal axes of the conventional cell.", "The remaining notes are on the crystal's structure and ground state.", "The gap in r²SCAN is typically 20 to 30% too narrow, by our tests."], "values": {"r²SCAN_gap_without_the_coupling_eV": 4.6, "r²SCAN_gap_with_the_coupling_eV": 4.6, "valence_top_at": "zone-boundary point k = (1, 0, 0)", "conduction_bottom_at": "Γ", "valence_spin_splitting_meV": 0, "valence_spin_splitting_coefficient_α_eV_Å": 0, "conduction_spin_splitting_meV": 0, "conduction_spin_splitting_coefficient_α_eV_Å": 0}, "structure": {"cell": {"a": 10.751, "b": 9.126, "c": 6.198, "beta": 120.54}, "sites": [["Sr", "4e", 0, 0.1914, 0.25], ["Al", "8f", 0.2052, 0.4381, 0.1549], ["Si", "4e", 0, 0.809, 0.25], ["O", "8f", 0.0997, 0.2836, 0.0001], ["O", "8f", 0.1047, 0.0913, 0.6925], ["O", "8f", 0.1773, 0.4396, 0.4146]], "relaxed_in": "r²SCAN", "starting_structure": "a calculated one from the Alexandria database"}, "ground_state": {"method": "r²SCAN", "program": "dft", "energy_above_hull_meV_per_atom": 72, "magnetic_order": "none"}, "notes_on_the_results": {"notes": ["Without the coupling, neither edge is a threefold level that lies clear of the other bands, so no split-off energy is given."]}, "run_times": {"this_property": ["r²SCAN+SOC single point with band energies (20 atoms, 36 k-points, with a search for the band edges over many further k-points): 12 s on 16 vCPUs (AMD EPYC)."]}}